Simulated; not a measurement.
{"formula": "K2Pa(PO4)2", "space_group": "P-3", "property": "electric field gradients and quadrupole couplings", "method": {"name": "r²SCAN", "program": "dft", "known_error": "In our tests on 74 crystals, none a known magnet or with a U, 83 quadrupole couplings lay typically 10% from the measured ones, but small ones can be far off, and in four salts with nearly degenerate d orbitals Fe's Mössbauer splittings were mostly 1.6 to 3 times too large."}, "notes": ["The gradients are for atoms at rest. Vzz is the tensor's principal value of largest size. A coupling is the size of eQVzz/h, for the isotope's tabulated quadrupole moment Q (Stone, IAEA, INDC(NDS)-0833, 2021). A site's number counts its element's sites in the structure's order.", "Spin–orbit coupling is left out, which can move the gradients at and beside Pa. In our tests it moved some heavy elements' by next to nothing, and Bi's in Bi₂Se₃ by over half.", "The gradients are those of the magnetic state, whose order, uneven filling of the orbitals or slight distortion can give a site a gradient or an asymmetry that the structure's symmetry forbids. Where it makes a site's atoms differ, the largest is given. An NQR line leaves out the hyperfine field of that order, which would split it.", "The remaining notes are on the crystal's structure and ground state.", "Few compounds of Pa have been made, so a missing competing phase is likelier than usual.", "A partly filled 5f shell has several states in r²SCAN, and a calculation can end in one that is up to 0.1 eV per atom above the lowest, with another gap and another ranking of the magnetic orders.", "r²SCAN puts the filled 5f levels of protactinium too high and the empty ones too low, so the real gap may be much wider than r²SCAN's, as it was by 1.5 to 2 eV in our tests of three dioxides.", "With spin–orbit coupling a gap in r²SCAN is usually too narrow, so it needn't be nearer the real one than the gap without.", "r²SCAN can choose the wrong magnetic order, or give one to a crystal that really has none."], "caution": "The crystal's structure or ground state is in some doubt; see the notes after the results.", "values": {"sites": {"K": {"Vzz_1e21_V_per_m2": -2.64, "asymmetry": 0.0, "Vzz_axis": "along c (towards a neighbouring O)", "isotope": "39K", "quadrupole_coupling_size_MHz": 3.85, "highest_NQR_line_MHz": 1.92}, "Pa": {"Vzz_1e21_V_per_m2": null}, "P": {"Vzz_1e21_V_per_m2": -2.78, "asymmetry": 0.0}, "O1": {"Vzz_1e21_V_per_m2": 7.51, "asymmetry": 0.0, "isotope": "17O", "quadrupole_coupling_size_MHz": 4.65, "highest_NQR_line_MHz": 1.4}, "O2": {"Vzz_1e21_V_per_m2": 8.4, "asymmetry": 0.1, "isotope": "17O", "quadrupole_coupling_size_MHz": 5.2, "highest_NQR_line_MHz": 1.56}}}, "structure": {"cell": {"a": 5.259, "c": 9.381}, "sites": [["K", "2d", "1/3", "2/3", 0.3551], ["Pa", "1a", 0, 0, 0], ["P", "2d", "1/3", "2/3", 0.7947], ["O", "2d", "1/3", "2/3", 0.6338], ["O", "6g", 0.0738, 0.3767, 0.8535]], "relaxed_in": "r²SCAN", "starting_structure": "a guess, made by putting other elements into another crystal's structure, and relaxing or resizing it with learned potentials"}, "ground_state": {"method": "r²SCAN", "program": "dft", "energy_above_hull_meV_per_atom": 0, "magnetic_order": "ferromagnetic", "kind_of_order_is_decided_in_this_method": false}, "notes_on_the_results": {"notes": ["In 10²¹ V/m², Vzz comes out as −18.2 (asymmetry 0.00) at Pa. That isn't given as a value, since the f shell may be partly filled, and this calculation can't be relied on for which of its orbitals are filled.", "The remaining notes are on the crystal's structure and ground state.", "The ground state's moments on protactinium are the spins alone, without the orbital moments that spin–orbit coupling brings. The real moments on protactinium, and their order, may be quite different, or they may vanish.", "The magnetic order is undecided, since the lowest states are too close to rank with confidence."]}, "run_times": {"this_property": ["r²SCAN single point with electric field gradients (13 atoms, 196 k-points, spin-polarised): 15 s on 16 vCPUs (Intel Xeon)."]}}